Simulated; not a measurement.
{"formula": "Cu2HgSnS4", "space_group": "I-42m", "property": "point defect", "of": {"defect": "S vacancy"}, "method": {"name": "HSE06 supercell at one k-point, with the atoms held where r²SCAN left them after a search in PBEsol, and corrected for its size", "program": "VASP 6.6.1, with our DFT code for the band gap and the permittivities, and pydefect 0.10.1 for the correction", "known_error": "Seven anion vacancies' levels were 0.5 eV from measured ones on average; those tests had no host whose gap r²SCAN closes."}, "notes": ["Charges from +2 to −2 were calculated, in a supercell of 48 atoms whose images lie 10.4 Å apart. There, at one mean-value k-point, away from Γ, VASP relaxed 13 defect structures with PBEsol, and then, with r²SCAN, the best at each charge that the defect held. A relaxation stops, often at its first step in the second functional, once it is predicted to gain under 4 meV more in the first or 8 meV in the second, and that gain is counted. One that runs out of steps may have up to 50 meV left. The size correction (after Kumagai and Oba) uses a static permittivity of 18.3 to 18.4 by axis, from our DFT code's perturbation theory with r²SCAN. That functional gives this crystal next to no gap, so the permittivity is a rough one, from a coarse k-mesh that avoids the points of high symmetry.", "The remaining notes are on the crystal's structure and ground state.", "r²SCAN puts Cu's and Ag's filled d levels too high, so such a compound's gap is typically 0.6 to 1.1 eV too narrow, and can close."], "caution": "Some of these results are doubtful; see the notes after them.", "structure": {"cell": {"a": 5.587, "c": 10.934}, "sites": [["Cu", "4d", 0, 0.5, 0.25], ["Hg", "2a", 0, 0, 0], ["Sn", "2b", 0, 0, 0.5], ["S", "8i", 0.2399, 0.2399, 0.3588]], "relaxed_in": "r²SCAN", "starting_structure": "a calculated one from the Materials Project"}, "values": {"host_band_gap_eV": 0.69, "stable_charges": [0], "transition_levels": []}, "ground_state": {"method": "r²SCAN", "program": "our DFT code", "energy_above_hull_meV_per_atom": 6, "magnetic_order": "none"}, "notes_on_the_results": {"notes": ["VASP then ran HSE06 on two of the defect's structures and on the perfect cell, with the atoms held. Those are the states that were stable in r²SCAN or might become so, and the hybrid hasn't tested any other charge. The valence-band top is the perfect cell's highest level, moved by r²SCAN's step from its k-point to the true top, and the gap of 0.7 eV is HSE06's by our DFT code. Spin–orbit coupling is left out, and may narrow that gap by up to a few tenths of an eV.", "The defect is neutral at every Fermi level, with no level found in the gap. No positive state was found to be stable in the gap. No negative state was found to be stable in the gap (though the crossing (0/−1) lies only 0.50 eV inside the conduction band).", "Counting from the valence-band top, the study from r²SCAN's energies, in the same gap, has no level in the gap.", "At a charge of 0, its 2 nearest Cu (at first 2.31 Å away) move about 0.6 Å outwards, its nearest Sn (at first 2.44 Å away) moves about 0.35 Å inwards, and its nearest Hg (at first 2.57 Å away) moves about 0.65 Å inwards.", "In r²SCAN the crystal's bands meet or nearly do, so its step to the valence-band top is rough."]}, "run_times": {"this_property": ["Our DFT code, r²SCAN single point (8 atoms, 75 k-points): 6 s on 4 vCPUs (AMD EPYC).", "Our DFT code, HSE06 single point with band energies, 2 runs (8 atoms, 5×5×5 k-mesh): 45 s (bands at 1 k-point) and 64 s (bands at 3 k-points) on 16 vCPUs (AMD EPYC).", "Our DFT code, HSE06 single point (8 atoms, 5×5×5 k-mesh): 38 s on 16 vCPUs (AMD EPYC).", "Our DFT code, r²SCAN single point with band energies (8 atoms, 147 k-points, bands at 4 k-points): 13 s on 4 vCPUs (Intel Xeon).", "Our DFT code, r²SCAN DFPT permittivity and Born charges with their ground state (8 atoms, 75 k-points): 9.5 min on 4 vCPUs (AMD EPYC).", "Our DFT code, r²SCAN DFPT Γ-point phonons with their ground state (8 atoms, 75 k-points): 7.8 min on 16 vCPUs (AMD EPYC).", "pydefect, finite-size charge corrections, 12 runs: 2 to 3 s each on 4 vCPUs (AMD EPYC), summing to 28 s.", "Its runs, timed or not, include those on the perfect crystal, and the semilocal search for the defect's structures."]}}